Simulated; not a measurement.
{"formula": "Li2TiCl6", "space_group": "R-3", "property": "effective masses", "method": {"name": "r²SCAN+rVV10 without spin–orbit coupling or phonons, as the bare bands' conductivity masses, averaged over each edge's carriers at 300 K", "program": "The DFT code and BoltzTraP2 26.3.1"}, "notes": ["A carrier's mass is the harmonic mean over directions.", "The distance to the next band is the least at one k-point, among the states within 0.1 eV of the edge.", "Coordinates of k are in the reciprocal axes of the conventional cell.", "The remaining notes are on the crystal's structure and ground state.", "The gap of a halide in r²SCAN+rVV10 is typically 25 to 35% too narrow, by our tests."], "caution": "Some of these results are doubtful; see the notes after them.", "structure": {"cell": {"a": 6.157, "c": 17.191}, "sites": [["Li", "6c", 0, 0, 0.3324], ["Ti", "3a", 0, 0, 0], ["Cl", "18f", 0.0023, 0.3131, 0.0788]], "relaxed_in": "r²SCAN+rVV10", "starting_structure": "a calculated one, made by putting other elements into a structure from the Materials Project or the Crystallography Open Database and relaxing it with the learned potential PET-OMat"}, "values": {"electron_mass_mₑ": 6.9, "electron_masses_by_direction_mₑ": {"in the ab plane": 5.2, "along c": 19}, "electron_density_of_states_mass_mₑ": 13, "effective_density_of_conduction_states_at_300_K_per_cm3": 1.2e+21, "conduction_bottom_at": "zone-boundary point k = (0.5, 0, 0.5)", "distance_to_the_next_conduction_band_eV": 0.01, "hole_mass_mₑ": 1.6, "hole_masses_by_direction_mₑ": {"in the ab plane": 4.4, "along c": 0.71}, "hole_density_of_states_mass_mₑ": 3.5, "effective_density_of_valence_states_at_300_K_per_cm3": 1.6e+20, "valence_top_at": "Γ", "distance_to_the_next_valence_band_eV": 0.07}, "ground_state": {"method": "r²SCAN+rVV10", "program": "dft", "energy_above_hull_meV_per_atom": 0, "magnetic_order": "none"}, "notes_on_the_results": {"on_the_method": {"known_error": "We have no test on bands as narrow as its electrons', whose masses depend strongly on the functional, and whose real carriers often hop as small polarons, while in our tests the holes' masses of nine semiconductors were 13% off HSE06's."}}, "run_times": {"this_property": ["r²SCAN+rVV10 single point with band energies, 2 runs (9 atoms, 4×4×4 k-mesh): 7 s (bands at 1 k-point) and 11 s (bands at 56 k-points) on 4 vCPUs (Intel Xeon).", "r²SCAN+rVV10 single point with band energies, 4 runs (9 atoms, 4×4×4 k-mesh): from 5 s (bands at 220 k-points) to 9 s (bands at 320 k-points) on 16 vCPUs, summing to 27 s.", "BoltzTraP2, band interpolation and Boltzmann transport (9 atoms, 8 bands, 539 irreducible k-points): 10 s on 4 vCPUs (AMD EPYC).", "Together these used 9.1 vCPU-minutes."]}}